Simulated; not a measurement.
{"formula": "V7Te12", "space_group": "C2/m", "property": "band gap", "method": {"name": "HSE06, without phonons or spin–orbit coupling", "program": "dft", "known_error": "In our tests HSE06 left no gap in two magnets that are measured to have one of about 1 eV or more."}, "notes": ["The calculation keeps the crystal's symmetry, so it could miss a gap that needs orbitals or charges to order, or atoms to pair.", "The remaining notes are on the crystal's structure and ground state.", "r²SCAN+rVV10 can give a metal moments that are too large, or that the real one lacks, and can choose the wrong order.", "r²SCAN's large moments on V made several metals' volumes over 5% too large in our tests."], "values": {"band_gap_eV": 0.0}, "structure": {"cell": {"a": 6.421, "b": 11.189, "c": 13.471, "beta": 99.21}, "sites": [["V", "2a", 0, 0, 0], ["V", "4i", 0.0785, 0, 0.2471], ["V", "8j", 0.0811, 0.3373, 0.249], ["Te", "4i", 0.2063, 0, 0.6233], ["Te", "4i", 0.2985, 0, 0.8798], ["Te", "8j", 0.2035, 0.1695, 0.1227], ["Te", "8j", 0.2139, 0.3338, 0.6251]], "relaxed_in": "r²SCAN+rVV10", "starting_structure": "a guess, made by putting other elements into a known structure and scaling its cell"}, "ground_state": {"method": "r²SCAN+rVV10", "program": "dft", "energy_above_hull_meV_per_atom": 135, "band_gap_eV": 0.0, "band_gap_with_spin_orbit_eV": 0.0, "magnetic_order": "antiferromagnetic"}, "notes_on_the_results": {"notes": ["The valence and conduction bands overlap, by at least 0.40 eV."]}, "run_times": {"this_property": ["HSE06 single point with band energies, 2 runs (38 atoms, 4 k-points, bands at 10 k-points, spin-polarised): 2.0 to 2.3 min each on 32 vCPUs (AMD EPYC).", "PBEsol+U single point, 6 runs (38 atoms, 4 k-points, spin-polarised): 22 to 77 s each on 4 vCPUs (AMD EPYC), summing to 3.8 min.", "PBEsol+U search for the lowest filling of the orbitals (38 atoms, 4 k-points, spin-polarised, light settings): 6.2 min on 16 vCPUs (AMD EPYC).", "Together these used 4.2 vCPU-hours."]}}